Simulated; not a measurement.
{"formula": "C7H10BrNO4S", "space_group": "P-1", "property": "band gap", "method": {"name": "HSE06, without phonons or spin–orbit coupling, but for the values that name the coupling", "program": "dft", "known_error": "In our tests on crystals of molecules or rare-gas atoms, HSE06's gap was 2 to 4.6 eV narrower than our G₀W₀'s and 3.8 narrower than one measured band gap, though 0.3 above one edge of absorption."}, "notes": ["Coordinates of k are in the reciprocal axes of the conventional cell."], "structure": {"cell": {"a": 4.88, "b": 6.317, "c": 16.179, "alpha": 97.51, "beta": 94.95, "gamma": 100.74}, "sites": [["C", "2i", 0.0244, 0.1188, 0.362], ["C", "2i", 0.0523, 0.9145, 0.3224], ["C", "2i", 0.1146, 0.166, 0.7537], ["C", "2i", 0.1604, 0.7629, 0.6707], ["C", "2i", 0.2502, 0.7864, 0.3579], ["C", "2i", 0.295, 0.046, 0.7874], ["C", "2i", 0.3229, 0.8457, 0.747], ["H", "2i", 0.0966, 0.3223, 0.7874], ["H", "2i", 0.1774, 0.6071, 0.637], ["H", "2i", 0.1893, 0.739, 0.4175], ["H", "2i", 0.2491, 0.5814, 0.9636], ["H", "2i", 0.2527, 0.64, 0.3143], ["H", "2i", 0.3229, 0.1558, 0.9146], ["H", "2i", 0.4665, 0.7546, 0.774], ["H", "2i", 0.4629, 0.884, 0.3714], ["H", "2i", 0.4127, 0.9658, 0.1131], ["H", "2i", 0.421, 0.7135, 0.1333], ["O", "2i", 0.1243, 0.0808, 0.0937], ["O", "2i", 0.2202, 0.7144, 0.9392], ["O", "2i", 0.2232, 0.3501, 0.9995], ["O", "2i", 0.2185, 0.4688, 0.1477], ["N", "2i", 0.4544, 0.1343, 0.8688], ["S", "2i", 0.1064, 0.2974, 0.0769], ["Br", "2i", 0.2536, 0.2452, 0.464]], "relaxed_in": "r²SCAN+rVV10", "starting_structure": "a measured one from the Crystallography Open Database"}, "values": {"band_gap_eV": 4.97, "gap_type": "indirect", "valence_top_at": "zone-boundary point k = (0.5, −0.5, 0)", "conduction_bottom_at": "zone-boundary point k = (0, 0.5, −0.5)", "least_direct_gap_eV": 5.21, "least_direct_gap_at": "zone-boundary point k = (0.5, −0.5, 0)", "band_gap_with_spin_orbit_eV": 4.96}, "ground_state": {"method": "r²SCAN+rVV10", "program": "dft", "energy_above_hull_meV_per_atom": 186, "band_gap_eV": 4.17, "magnetic_order": "none"}, "notes_on_the_results": {"notes": ["The gap with spin–orbit coupling is HSE06's, less the 0.01 eV that the coupling takes from the gap in r²SCAN on this structure.", "The remaining notes are on the crystal's structure and ground state.", "Its volume ends 5% smaller than in the measured structure from which it began. The calculation leaves out thermal and zero-point expansion."]}, "run_times": {"this_property": ["HSE06 single point with band energies (48 atoms, 12 k-points, bands at 6 k-points): 43 s on 16 vCPUs (Intel Xeon).", "r²SCAN single point, 2 runs (48 atoms): 10 s (24 k-points) and 17 s (80 k-points) on 16 vCPUs (Intel Xeon).", "r²SCAN single point with band energies, 2 runs (48 atoms, 24 k-points): 17 s (bands at 14 k-points) and 26 s (bands at 69 k-points) on 16 vCPUs (Intel Xeon).", "r²SCAN+SOC single point with band energies (48 atoms, 24 k-points, with a search for the band edges over many further k-points): 26 s on 16 vCPUs (Intel Xeon).", "Together these used 37 vCPU-minutes.", "Of these, the runs added for a study of the band edges with spin–orbit coupling (methods run: r²SCAN, r²SCAN+SOC) used 26 vCPU-minutes.", "A calculation may also rest on runs that weren't added for it."]}}